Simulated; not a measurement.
{"material": "Al₃Sc(111) on LaOCl(001) (matlockite structure)", "family": "metal films on oxides and halides", "design": {"metal": "Al3Sc(111)", "substrate": "LaOCl(001)"}, "interface": "Al₃Sc(111) on LaOCl(001) (matlockite structure)", "metal_structure": "L1₂", "model": "A clean film on a clean face, at 0 K. It is strained to a common cell with at least six of its atoms to a layer, and never to a smaller one or a multiple of that, even where the two lattices match, so it usually meets the face at many different sites. The work of adhesion is the work to part them, or twice the metal's surface energy if that is less. The contact angle follows from it by the Young–Dupré equation.", "method": "r²SCAN+rVV10 with PAW at 450 eV, in the DFT code. The learned potential PET-MAD searched for the face's reconstruction and the film's placing, and DFT relaxed the lowest that it found, with the ceramic's lower half held and the film's outer layers rigid. There is no dipole correction. Each material's crystal and surface energy, and an insulator's band edges, were calculated once beforehand, and aren't among this design's timed runs.", "check_against_measurements": {"summary": "The work of adhesion was compared with published wetting, mostly read at second hand (Harding 1970, Ogino 1973, Li 1992, Gladkikh 2015, and others). Nearly all is of liquid drops, whose works were divided by 0.78, the median ratio of the liquids' measured tensions to the calculated surface energies. On 46 pairs, changes were 0.73 J/m² off, against 0.84 for predicting none, but changes of substrate alone were no better than predicting none, and Fe, Co and Ni on silica came out about 1 J/m² too low. So the least change is supported only for a change of metal. A single contact angle, fitted to all pairs, does better, at 0.60. Pairs that reacted in the laboratory were left out, though some are allowed here, such as Ti on MgO. The angle was not scored, and the height and the barrier are unchecked. Three pairs that were found later, on Y₂O₃ and BaTiO₃, were missed by 0.4 to 0.6 J/m², and leave those figures nearly as they are. Only 16 of the listed crystals were compared, so the rest are unchecked, as are films of Sb, Bi and compounds.", "properties": {"work of adhesion": {"bar": "missed, with an error in a change of 0.73 J/m² where at most 0.45 was allowed, and 73% of signs right where 80% were needed", "least_change_taken_as_resolved": "0.8 J/m²"}}, "failed": {"a work of adhesion's change between two substrates": "an error in a change of 0.68 J/m², against a bar of 0.45 and 0.60 for predicting no change"}}, "warnings": ["The film is perfectly ordered, and none of its elements is let gather at a face. Its contact angle is only formal."], "work_of_adhesion_J_per_m2": 0.33, "work_to_part_J_per_m2": 0.33, "work_to_part_before_sides_relax_J_per_m2": 0.41, "work_to_part_by_PET_MAD_J_per_m2": 0.17, "given_back_as_sides_relax_J_per_m2": {"film": 0.04, "ceramic": 0.04}, "contact_angle_degrees": 142, "metal_surface_energy_J_per_m2": 1.5, "ceramic_surface_energy_mean_of_both_faces_J_per_m2": 0.38, "first_layer_above_highest_ceramic_atom_angstrom": 2.88, "first_layer_to_nearest_ceramic_atom": {"Al–Cl": {"least_angstrom": 3.17, "mean_angstrom": 3.59, "film_atoms": 9, "film_atoms_near_the_least": 3, "near_means_within_angstrom": 0.35}, "Al–La": {"least_angstrom": 4.39, "mean_angstrom": 4.73, "film_atoms": 9, "film_atoms_near_the_least": 5, "near_means_within_angstrom": 0.35}, "Al–O": {"least_angstrom": 5.57, "mean_angstrom": 5.77, "film_atoms": 9, "film_atoms_near_the_least": 8, "near_means_within_angstrom": 0.35}, "Sc–Cl": {"least_angstrom": 2.86, "mean_angstrom": 3.37, "film_atoms": 3, "film_atoms_near_the_least": 2, "near_means_within_angstrom": 0.35}, "Sc–La": {"least_angstrom": 4.76, "mean_angstrom": 4.8, "film_atoms": 3, "film_atoms_near_the_least": 3, "near_means_within_angstrom": 0.35}, "Sc–O": {"least_angstrom": 5.73, "mean_angstrom": 5.89, "film_atoms": 3, "film_atoms_near_the_least": 2, "near_means_within_angstrom": 0.35}}, "in_the_top_angstrom_of_a_cell_of_the_bare_face": "1 Cl", "area_angstrom2": 84.1, "film_principal_strains": [0.0054, -0.0325], "angle_as_laid_between_film_shortest_in_plane_bond_and_face_shortest_repeat_degrees": 14.0, "k_mesh": [5, 2, 1], "electron_barrier_with_HSE06_edges_eV": 1.62, "ceramic_HSE06_gap_on_its_mesh_eV": 5.64, "barrier_range_over_the_middle_atoms_eV": 0.18, "barrier_definition": "The bulk's HSE06 conduction edge, lined up on the electrostatic potential at the slab's middle atoms, less the slab's r²SCAN+rVV10 Fermi level. The range is the span of those atoms' line-ups. That span is between single sites of a thin, relaxed slab, and isn't the mean's error. In 173 test designs the innermost atoms alone moved the mean by at most about 0.25 eV.", "bulk_HSE06_and_r2SCAN_edges_seconds_on_16_CPUs": 13, "crystals": ["LaOCl is indexed in P4/nmm, with a = 4.102 Å, c = 6.897 Å, as DFT relaxed it. It started from the Crystallography Open Database's entry 2101549, which PET-MAD relaxed first.", "Al₃Sc is indexed in Pm-3m, with a = 4.079 Å, as DFT relaxed it. It started from the Materials Project's entry mp-2121, which PET-MAD relaxed first."], "structure_relaxed_by_PET_MAD": {"cell_angstrom": [[4.102, 4.102, 0.0], [-8.203, 12.305, 0.0], [0.0, 0.0, 33.361]], "elements": ["Cl", "Cl", "Cl", "Cl", "Cl", "La", "La", "La", "La", "La", "O", "O", "O", "O", "O", "O", "O", "O", "O", "O", "La", "La", "La", "La", "La", "Cl", "Cl", "Cl", "Cl", "Cl", "Cl", "Cl", "Cl", "Cl", "Cl", "La", "La", "La", "La", "La", "O", "O", "O", "O", "O", "O", "O", "O", "O", "O", "La", "La", "La", "La", "La", "Cl", "Cl", "Cl", "Cl", "Cl", "Al", "Al", "Al", "Al", "Al", "Al", "Al", "Al", "Al", "Sc", "Sc", "Sc", "Al", "Al", "Al", "Al", "Al", "Al", "Al", "Al", "Al", "Sc", "Sc", "Sc", "Al", "Al", "Al", "Al", "Al", "Al", "Al", "Al", "Al", "Sc", "Sc", "Sc", "Al", "Al", "Al", "Al", "Al", "Al", "Al", "Al", "Al", "Sc", "Sc", "Sc"], "positions_angstrom": [[-2.052, 8.202, 5.5], [-2.052, 12.303, 5.5], [-6.153, 12.303, 5.5], [2.05, 4.1, 5.5], [-2.052, 4.1, 5.5], [-4.103, 10.253, 6.896], [-4.103, 14.354, 6.896], [-0.002, 2.05, 6.896], [-0.002, 6.151, 6.896], [-0.002, 10.253, 6.896], [-4.103, 8.202, 8.108], [-4.103, 12.303, 8.108], [4.1, 4.1, 8.108], [-0.002, 4.1, 8.108], [-0.002, 8.202, 8.108], [-2.052, 10.253, 8.108], [-6.154, 10.253, 8.108], [2.049, 2.05, 8.108], [2.049, 6.151, 8.108], [-2.052, 6.151, 8.108], [-2.052, 8.202, 9.319], [-2.052, 12.303, 9.319], [-6.154, 12.303, 9.319], [2.049, 4.1, 9.319], [-2.052, 4.1, 9.319], [-4.102, 10.254, 10.651], [-4.102, 14.355, 10.651], [0.0, 2.051, 10.651], [0.0, 6.152, 10.651], [-4.102, 6.152, 10.651], [-2.029, 8.199, 12.46], [-2.076, 12.346, 12.488], [-6.175, 12.349, 12.566], [2.093, 4.083, 12.578], [-1.993, 4.062, 12.506], [-4.099, 10.278, 13.787], [-4.1, 14.388, 13.912], [0.043, 2.045, 13.94], [0.047, 6.137, 13.818], [0.029, 10.25, 13.726], [-4.078, 8.199, 14.95], [-4.084, 12.323, 15.073], [4.131, 4.114, 15.248], [0.038, 4.108, 15.116], [0.033, 8.212, 14.982], [-2.017, 10.259, 14.952], [-6.134, 10.271, 15.068], [2.084, 2.064, 15.245], [2.086, 6.154, 15.118], [-2.028, 6.15, 14.979], [-2.033, 8.214, 16.133], [-1.98, 12.268, 16.211], [-6.066, 12.257, 16.345], [2.035, 4.16, 16.374], [-2.069, 4.157, 16.255], [-3.995, 10.163, 17.517], [-3.782, 14.116, 17.876], [-0.158, 2.308, 17.878], [-0.089, 6.278, 17.607], [0.016, 10.276, 17.619], [-1.187, 15.756, 20.682], [0.205, 10.29, 20.647], [-6.638, 17.11, 20.656], [-2.568, 10.963, 20.704], [2.89, 9.578, 20.7], [-3.925, 16.421, 20.745], [-0.477, 13.05, 20.701], [0.91, 7.6, 20.703], [-1.847, 18.513, 20.753], [-3.24, 13.713, 20.603], [2.257, 12.333, 20.819], [-4.576, 19.153, 20.612], [-4.371, 14.857, 23.084], [1.086, 13.503, 23.108], [2.47, 8.016, 23.073], [-1.637, 14.178, 23.064], [-0.247, 8.712, 23.113], [-3.001, 19.652, 23.069], [-3.692, 12.123, 23.064], [1.773, 10.733, 23.11], [-5.067, 17.585, 23.068], [-2.328, 16.914, 23.199], [-0.95, 11.434, 23.171], [0.404, 5.98, 23.151], [-2.097, 12.588, 25.506], [3.372, 11.221, 25.506], [-3.464, 18.057, 25.506], [-0.73, 17.373, 25.506], [0.638, 11.904, 25.506], [-6.198, 18.74, 25.506], [-2.78, 15.322, 25.506], [-1.413, 9.854, 25.506], [-4.148, 20.791, 25.506], [-0.046, 14.639, 25.506], [1.321, 9.17, 25.506], [-5.515, 16.006, 25.506], [-1.185, 15.778, 27.862], [0.182, 10.309, 27.862], [-6.654, 17.145, 27.862], [-2.553, 10.993, 27.862], [2.916, 9.626, 27.862], [-3.92, 16.462, 27.862], [-0.502, 13.044, 27.862], [0.865, 7.575, 27.862], [-1.869, 18.512, 27.862], [-3.236, 13.727, 27.862], [2.232, 12.36, 27.862], [-4.603, 19.196, 27.862]]}, "structure_relaxed_by_DFT": {"cell_angstrom": [[4.102, 4.102, 0.0], [-8.203, 12.305, 0.0], [0.0, 0.0, 33.361]], "elements": ["Cl", "Cl", "Cl", "Cl", "Cl", "La", "La", "La", "La", "La", "O", "O", "O", "O", "O", "O", "O", "O", "O", "O", "La", "La", "La", "La", "La", "Cl", "Cl", "Cl", "Cl", "Cl", "Cl", "Cl", "Cl", "Cl", "Cl", "La", "La", "La", "La", "La", "O", "O", "O", "O", "O", "O", "O", "O", "O", "O", "La", "La", "La", "La", "La", "Cl", "Cl", "Cl", "Cl", "Cl", "Al", "Al", "Al", "Al", "Al", "Al", "Al", "Al", "Al", "Sc", "Sc", "Sc", "Al", "Al", "Al", "Al", "Al", "Al", "Al", "Al", "Al", "Sc", "Sc", "Sc", "Al", "Al", "Al", "Al", "Al", "Al", "Al", "Al", "Al", "Sc", "Sc", "Sc", "Al", "Al", "Al", "Al", "Al", "Al", "Al", "Al", "Al", "Sc", "Sc", "Sc"], "positions_angstrom": [[-2.052, 8.202, 5.5], [-2.052, 12.303, 5.5], [-6.153, 12.303, 5.5], [2.05, 4.1, 5.5], [-2.052, 4.1, 5.5], [-4.103, 10.253, 6.896], [-4.103, 14.354, 6.896], [-0.002, 2.05, 6.896], [-0.002, 6.151, 6.896], [-0.002, 10.253, 6.896], [-4.103, 8.202, 8.108], [-4.103, 12.303, 8.108], [4.1, 4.1, 8.108], [-0.002, 4.1, 8.108], [-0.002, 8.202, 8.108], [-2.052, 10.253, 8.108], [-6.154, 10.253, 8.108], [2.049, 2.05, 8.108], [2.049, 6.151, 8.108], [-2.052, 6.151, 8.108], [-2.052, 8.202, 9.319], [-2.052, 12.303, 9.319], [-6.154, 12.303, 9.319], [2.049, 4.1, 9.319], [-2.052, 4.1, 9.319], [-4.102, 10.254, 10.651], [-4.102, 14.355, 10.651], [0.0, 2.051, 10.651], [0.0, 6.152, 10.651], [-4.102, 6.152, 10.651], [-2.036, 8.198, 12.427], [-2.074, 12.337, 12.453], [-6.173, 12.338, 12.515], [2.085, 4.08, 12.524], [-2.005, 4.066, 12.465], [-4.103, 10.274, 13.774], [-4.104, 14.38, 13.876], [0.037, 2.036, 13.89], [0.037, 6.135, 13.79], [0.019, 10.251, 13.719], [-4.086, 8.199, 14.92], [-4.096, 12.321, 15.026], [4.12, 4.107, 15.182], [0.03, 4.094, 15.052], [0.022, 8.204, 14.939], [-2.03, 10.255, 14.919], [-6.146, 10.27, 15.022], [2.071, 2.057, 15.181], [2.082, 6.145, 15.057], [-2.034, 6.147, 14.939], [-2.039, 8.208, 16.126], [-1.997, 12.271, 16.194], [-6.082, 12.256, 16.313], [2.028, 4.146, 16.326], [-2.069, 4.141, 16.217], [-4.018, 10.192, 17.421], [-3.843, 14.163, 17.763], [-0.126, 2.257, 17.792], [-0.056, 6.231, 17.485], [0.001, 10.262, 17.475], [-1.202, 15.766, 20.633], [0.203, 10.289, 20.642], [-6.645, 17.113, 20.635], [-2.577, 10.955, 20.652], [2.88, 9.591, 20.671], [-3.947, 16.412, 20.754], [-0.475, 13.048, 20.65], [0.889, 7.595, 20.671], [-1.844, 18.523, 20.76], [-3.248, 13.713, 20.582], [2.247, 12.336, 20.882], [-4.583, 19.151, 20.593], [-4.384, 14.861, 23.077], [1.065, 13.515, 23.116], [2.455, 8.02, 23.06], [-1.632, 14.183, 23.044], [-0.238, 8.718, 23.132], [-2.996, 19.659, 23.06], [-3.706, 12.107, 23.042], [1.76, 10.713, 23.129], [-5.082, 17.569, 23.058], [-2.335, 16.914, 23.186], [-0.958, 11.435, 23.154], [0.395, 5.98, 23.143], [-2.106, 12.586, 25.5], [3.363, 11.219, 25.5], [-3.473, 18.055, 25.5], [-0.738, 17.372, 25.5], [0.629, 11.903, 25.5], [-6.207, 18.739, 25.5], [-2.789, 15.321, 25.5], [-1.422, 9.852, 25.5], [-4.156, 20.79, 25.5], [-0.055, 14.637, 25.5], [1.312, 9.169, 25.5], [-5.524, 16.004, 25.5], [-1.194, 15.776, 27.855], [0.173, 10.308, 27.855], [-6.663, 17.144, 27.855], [-2.561, 10.992, 27.855], [2.907, 9.624, 27.855], [-3.929, 16.46, 27.855], [-0.511, 13.042, 27.855], [0.856, 7.574, 27.855], [-1.878, 18.511, 27.855], [-3.245, 13.726, 27.855], [2.224, 12.359, 27.855], [-4.612, 19.194, 27.855]]}, "run_times": ["search of a film's placings with PET-MAD (108 atoms): 50 s on 16 vCPUs (Intel Xeon).", "r²SCAN+rVV10 relaxation of a slab, 5 runs (48 to 108 atoms): 56 to 460 s each on 16 vCPUs (AMD EPYC, Intel Xeon).", "r²SCAN+rVV10 levels of a slab (108 atoms): 50 s on 16 vCPUs (AMD EPYC)."]}